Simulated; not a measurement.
{"conductor": "AuAl2 (fluorite)", "fault": "Au-rich antiphase boundary on (1 1 1), with the vector 1/2[1 0 0]", "series": ["Planar faults in AuAl2 (fluorite)", "The transition-metal-rich antiphase boundary on (1 1 1), with the vector 1/2[1 0 0], in fluorite conductors"], "method_of_the_energies": "Plane-wave PAW DFT in our DFT code, at 0 K, without vibrations or spin–orbit coupling. The periodic cell has 34 atoms, and two faults about 19 Å apart, which an inversion makes alike. r²SCAN relaxed its atoms (to 0.015 eV/Å, on a coarser mesh, and without the program's test for saddles) and its third vector. The energies are single points on a mesh of 776 k-points in the whole zone, in 2 layers along the normal, with a Gaussian smearing of 0.15 eV extrapolated to none, and with the search for lower electronic states on. Those in PBEsol and RPBE are on r²SCAN's structures, scaled evenly to each method's own bulk volume. The plane waves fade out smoothly around 450 eV in r²SCAN, 450 eV in PBEsol and 450 eV in RPBE. The fault's energy is the excess over the perfect crystal, on the same k-points in the plane, so that much of their error cancels. This fault is off the crystal's composition, so its energy depends on the chemical potential of Al. It's given at that of elemental Al, the highest possible, at which the compound needn't be stable. It falls by 1.03 J/m² for each eV by which that potential is lower.", "method_of_the_resistance": "Landauer transmission at zero bias between two semi-infinite perfect crystals, from plane-wave PAW DFT in our DFT code, in r²SCAN, PBEsol, LAK (the meta-GGA of Lebeda, Aschebrock and Kümmel) and PBEsol+SOC (with spin–orbit coupling), all on one structure. The junction's potential comes from a slab of 43 atoms, with about 15 Å or more of each crystal, k-points that span 38 Å or more, a Gaussian smearing of 0.1 eV and no search for lower electronic states. The program then solved that slab again with Fermi–Dirac occupations at 300 K, on k-points that it chose for an error of 2% in the resistance (676 inequivalent ones in r²SCAN, where the table of runs counts the first run's). Each crystal's potential comes from a bulk run of its own. The plane waves fade out smoothly around 420 eV in r²SCAN, 330 eV in PBEsol, 570 eV in LAK and 330 eV in PBEsol+SOC. The conductance per area, G, is averaged over the electrons' energies at 300 K, with the atoms at rest, and is summed over 1,342 inequivalent k-points in r²SCAN, which the program refined. With G₁ and G₂ the perfect crystals' ballistic conductances, the specific resistance is 1/G − (1/G₁ + 1/G₂)/2, a formula that takes the arriving electrons' directions to be randomised. 1 fΩ m² is 10⁻¹⁵ Ω m². The junction is one fault of the periodic cell, cut midway to the next on each side, and not relaxed again.", "structure_found_by": "The crystal above a plane was moved by the vector, which has a part along the normal, so that atomic layers are missing or doubled there. The plane's place was chosen to leave it Au-rich. r²SCAN relaxed that from a shaken start, in its smallest repeat. So it's the sharp fault, with no search for a wider or rebuilt one.", "tests": "For four faults in Cu, Ru and NiAl, a cell about 1.5 times as long, on finer meshes, changed the energy by under 1% and the resistance by under 3%. On 15 ordered grain boundaries in 11 conductors, 25 Å of each crystal in the slab changed the resistance by at most 0.5%. As a second code, SIESTA with TBtrans repeated 21 of our smaller general boundaries and faults in PBEsol, on the same structures and by the same formula. Of those, 9 had guests, and all were drawn at random. Our DFT code's whole resistance differed from SIESTA's by a median 0.9%, and by at most 19%.", "lab_check": "We found no usable measurement of the resistance of a boundary or fault in such a compound. On elemental metals' clean boundaries this method missed its lab check, as in earlier studies, since real polycrystals resisted up to several times as much. These energies haven't been compared with measurements.", "geometry": {"r²SCAN_lattice_constants_A": [6.012, 6.012, 6.012], "further_slide_as_it_relaxed_A": 0.0, "Al_atoms_beyond_the_formula's_per_nm2": -6.4}, "energy_at_the_chemical_potential_of_elemental_Al_J_m2": {"r²SCAN": 0.887, "PBEsol": 0.724, "RPBE": 0.68}, "resistance": {"r²SCAN": {"specific_resistance_fOhm_m2": 0.954, "conductance_per_fOhm_m2": 0.4389, "perfect_crystal's_ballistic_conductance_per_fOhm_m2": 0.755, "percent_of_channels_reflected": 41.9, "program's_estimate_of_the_k_sum's_error_in_the_conductance_percent": 1.5}, "PBEsol": {"specific_resistance_fOhm_m2": 0.855, "conductance_per_fOhm_m2": 0.4619, "perfect_crystal's_ballistic_conductance_per_fOhm_m2": 0.763, "percent_of_channels_reflected": 39.5, "program's_estimate_of_the_k_sum's_error_in_the_conductance_percent": 1.2}, "LAK": {"specific_resistance_fOhm_m2": 0.994, "conductance_per_fOhm_m2": 0.4312, "perfect_crystal's_ballistic_conductance_per_fOhm_m2": 0.755, "percent_of_channels_reflected": 42.9, "program's_estimate_of_the_k_sum's_error_in_the_conductance_percent": 1.6}, "PBEsol+SOC": {"specific_resistance_fOhm_m2": 1.12, "conductance_per_fOhm_m2": 0.3936, "perfect_crystal's_ballistic_conductance_per_fOhm_m2": 0.705, "percent_of_channels_reflected": 44.2, "program's_estimate_of_the_k_sum's_error_in_the_conductance_percent": 1.2}}, "its_range_across_methods_as_percent_of_their_mean": 27.3, "resistivity_that_one_such_fault_across_a_line_every_10_nm_would_add_uOhm_cm": {"r²SCAN": 9.54, "PBEsol": 8.55, "LAK": 9.94, "PBEsol+SOC": 11.2}, "copper_by_the_same_methods": {"of": "the mean of six asymmetric high-angle grain boundaries", "specific_resistance_fOhm_m2": {"r²SCAN": 0.185, "PBEsol": 0.184, "LAK": 0.19}, "this_one's_over_that": {"r²SCAN": 5.2, "PBEsol": 4.6, "LAK": 5.2}}, "the_fault": {"about": "In r²SCAN, against the perfect crystal with as many atoms, so that the excess volume and the changes in pairs include the change of composition. An atom is disturbed if its dozen or so nearest neighbours lie, as a root mean square, over 0.26 Å from their places on either side, where one of the wrong element counts as missing.", "repeat's_area_A2": 15.7, "excess_volume_A3_per_A2": -0.29, "disturbed_atoms_per_nm2": 19.2, "thickness_of_their_layer_A": 2.1, "change_in_pairs_within_2.8_A_per_nm2": {"Al–Al": 0.0, "Al–Au": 4.3, "Au–Au": 0.0}, "shortest_distances_A": {"Al–Al": {"here": 2.98, "in_the_bulk": 3.01}, "Al–Au": {"here": 2.55, "in_the_bulk": 2.6}, "Au–Au": {"here": 3.26, "in_the_bulk": 4.25}}, "roomiest_hole's_distance_to_its_atoms_A": {"here": 2.6, "in_the_bulk": 2.6}}, "structure": {"repeat_in_the_plane_A": [[4.2512, 0.0, 0.0], [2.1256, 3.6816, 0.0]], "lower_crystal": {"fills_the_heights_below_A": 0.0, "vectors_A": [[-2.1256, -3.6816, 0.0], [2.1256, -3.6816, 0.0], [0.0, -2.4544, 3.4711]], "atoms_A": [["Al", 4.251, 2.454, -6.074], ["Al", 4.251, 2.454, -0.868], ["Au", 4.251, 2.454, -8.678]]}, "atoms_between_A": [["Al", 2.125, 1.226, 0.863], ["Au", 4.251, 2.453, 1.74], ["Al", 0.0, -0.002, 2.608], ["Al", 4.252, 2.449, 4.331], ["Au", 2.126, 3.676, 5.22], ["Al", 2.127, 1.222, 6.03], ["Al", 2.132, 3.672, 7.771], ["Au", 2.132, 1.217, 8.617], ["Al", 4.258, 2.449, 9.689], ["Au", 0.007, -0.002, 10.761], ["Al", 2.132, 1.225, 11.607], ["Al", 2.133, 3.674, 13.348], ["Au", 2.133, 1.219, 14.158], ["Al", 4.258, 2.446, 15.047], ["Al", 2.132, 1.215, 16.77], ["Au", 4.258, 2.442, 17.637], ["Al", 2.133, 3.669, 18.516]], "upper_crystal": {"fills_the_heights_above_A": 19.378, "vectors_A": [[-2.1256, -3.6816, 0.0], [2.1256, -3.6816, 0.0], [0.0, -2.4544, 3.4711]], "atoms_A": [["Al", 0.007, -0.014, 13.303], ["Al", 0.007, -0.014, 18.51], ["Au", 0.007, -0.014, 10.7]]}}, "run_times": ["r²SCAN relaxation of the bulk, in our DFT code, 2 runs (1 to 3 atoms): 5 to 7 s each on 16 vCPUs (AMD EPYC, Intel Xeon).", "r²SCAN relaxation of the faulted cell, in our DFT code (34 atoms): 61 s on 16 vCPUs (Intel Xeon).", "r²SCAN single points of the grains' perfect crystals, in our DFT code, 2 runs (3 atoms): 35 to 220 s each on 16 vCPUs (Intel Xeon).", "r²SCAN single point of the bicrystal, in our DFT code (34 atoms): 209 s on 32 vCPUs (AMD EPYC).", "PBEsol relaxation of the bulk, in our DFT code, 2 runs (1 to 3 atoms): 5 to 28 s each on 16 vCPUs (AMD EPYC, Intel Xeon).", "PBEsol single point of the bicrystal, in our DFT code (34 atoms): 112 s on 32 vCPUs (AMD EPYC).", "PBEsol single points of the grains' perfect crystals, in our DFT code (3 atoms): 232 s on 16 vCPUs (Intel Xeon).", "RPBE relaxation of the bulk, in our DFT code, 2 runs (1 to 3 atoms): 6 to 19 s each on 16 vCPUs (AMD EPYC, Intel Xeon).", "RPBE single point of the bicrystal, in our DFT code (34 atoms): 102 s on 32 vCPUs (AMD EPYC).", "RPBE single points of the grains' perfect crystals, in our DFT code (3 atoms): 91 s on 16 vCPUs (AMD EPYC).", "r²SCAN single point of elemental Al, in our DFT code (1 atoms): 7 s on one H200.", "PBEsol single point of elemental Al, in our DFT code (1 atoms): 6 s on 16 vCPUs (AMD EPYC).", "RPBE single point of elemental Al, in our DFT code (1 atoms): 6 s on 16 vCPUs (AMD EPYC).", "r²SCAN transmission in our DFT code (43 atoms): 1,058 s on 32 vCPUs (AMD EPYC 9755).", "PBEsol transmission in our DFT code (43 atoms): 793 s on 32 vCPUs (Intel Xeon).", "LAK transmission in our DFT code (43 atoms): 3,021 s on 32 vCPUs (AMD EPYC).", "PBEsol+SOC transmission in our DFT code (43 atoms): 2,233 s on 32 vCPUs (Intel Xeon)."]}